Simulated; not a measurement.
{"material": "amorphous Al₀.₇B₀.₃O₁.₅ on 4H-SiC", "family": "amorphous insulators on GaN and silicon carbide", "design": {"channel": "4H-SiC", "host": "Al", "guest": "B", "share": 0.3, "nitrogen": 0}, "what": "one cell of amorphous Al₀.₇B₀.₃O₁.₅", "formula": "Al35B15O75", "method": "Quenched from the melt with the learned potential PET-MAD, which also gave the vibrations, and relaxed with its cell in r²SCAN (our DFT code). The gap with vibrations is from one snapshot, so its difference from the gap at rest is noisy. A gap is at Γ. It passes over one filled level for every 20 anions, and up to as many empty ones that are spread over fewer than ten atoms. The optical permittivity is from r²SCAN in VASP.", "check_against_measurements": {"summary": "Barriers for holes were compared with 18 photoemission values from three groups, mostly of simple oxides on GaN. A change of insulator within one group's values was 0.63 eV off, against 1.03 eV for predicting no change, but among the metal oxides alone it was hardly better than predicting no change. Barriers for electrons failed the same check (1.6 eV off, no better than no change), and oxynitrides, the interface's own dipole and the other properties are unchecked.", "properties": {"barrier for holes": {"bar": "missed, with an error in a change of 0.63 eV, where 0.5 was allowed and predicting no change gives 1.03", "least_change_taken_as_resolved": "0.65 eV"}}, "failed": {"barrier for electrons": "an error in a change of 1.63 eV, against a bar of 0.50 and 1.60 for predicting no change"}}, "known_limit": "Against 12 measured cases on GaN and SiC, ten of this method's conduction edges were within about 0.8 eV, as often high as low. MgO's was about 3 eV too low, and that of an oxide of Al and Ti 1.5 eV too high. So a change in the barrier for electrons between insulators was no better than predicting none.", "caveats": ["By our own rule, a cell is partly crystallised if its cations' strongest Bragg peak is over half a perfect crystal's. Glassy ones have 0.15 to 0.4 of it, and some lie between.", "The hybrid's gaps of these glasses can miss those of real films by about 2 eV either way. Silica's is 9.9 eV against a measured 8.9 (Afanas'ev and Stesmans, 2000), and MgO's barriers on GaN are 2.3 eV for holes and 0.1 for electrons, against a measured 1.2 and 2.8 (Supardan and colleagues, 2019)."], "quench_ps": 14.1, "partly_crystallised": false, "density_g_cm3": 2.583, "optical_permittivity_zz": 2.48, "gap_ev": {"r2scan": 4.762, "hse06": 5.893, "dielectric_dependent_pbe0": 8.201, "dielectric_dependent_pbe0_with_vibrations": 7.724}, "cations": {"Al": {"anions_around": 4.514, "median_bond_angstrom": 1.814}, "B": {"anions_around": 3.267, "median_bond_angstrom": 1.4}}, "largest_force_left_ev_angstrom": 0.025, "structure_from_learned_potential": {"lattice_angstrom": [[11.555, 0.0, 0.0], [0.0, 11.555, 0.0], [0.0, 0.0, 11.555]], "sites_fractional": [["Al", 0.9985, 0.5773, 0.9881], ["O", 0.6096, 0.2562, 0.9421], ["O", 0.9816, 0.6172, 0.2851], ["O", 0.6152, 0.3896, 0.2836], ["Al", 0.8691, 0.5205, 0.2305], ["Al", 0.9835, 0.2947, 0.6187], ["O", 0.9162, 0.268, 0.7521], ["B", 0.5544, 0.3884, 0.6409], ["Al", 0.5131, 0.3526, 0.3879], ["Al", 0.8286, 0.4222, 0.4664], ["B", 0.2513, 0.0859, 0.073], ["O", 0.7466, 0.5245, 0.5395], ["O", 0.9295, 0.4896, 0.0948], ["O", 0.9885, 0.2217, 0.1986], ["O", 0.0786, 0.8171, 0.8141], ["Al", 0.9953, 0.941, 0.841], ["Al", 0.5677, 0.5968, 0.0033], ["O", 0.2362, 0.9061, 0.3854], ["Al", 0.8429, 0.255, 0.2398], ["Al", 0.2812, 0.5906, 0.9942], ["O", 0.8694, 0.8687, 0.783], ["B", 0.6283, 0.4911, 0.2209], ["O", 0.7908, 0.9091, 0.3233], ["O", 0.154, 0.2648, 0.8209], ["O", 0.2269, 0.7462, 0.6341], ["O", 0.5572, 0.7154, 0.1152], ["O", 0.9682, 0.2144, 0.9749], ["B", 0.576, 0.6874, 0.2347], ["O", 0.2484, 0.4969, 0.8506], ["O", 0.5982, 0.7688, 0.3118], ["B", 0.2708, 0.3778, 0.3448], ["O", 0.9173, 0.6388, 0.8761], ["O", 0.1996, 0.3815, 0.4336], ["Al", 0.2831, 0.8029, 0.2737], ["O", 0.0646, 0.1999, 0.5431], ["O", 0.968, 0.4904, 0.479], ["O", 0.2281, 0.3211, 0.24], ["O", 0.3762, 0.8691, 0.7964], ["O", 0.4703, 0.2119, 0.3956], ["Al", 0.7699, 0.2383, 0.6894], ["B", 0.2723, 0.9802, 0.4752], ["O", 0.7366, 0.9039, 0.0442], ["O", 0.8384, 0.3019, 0.5594], ["B", 0.4339, 0.764, 0.0952], ["Al", 0.9107, 0.3625, 0.9973], ["Al", 0.7811, 0.5697, 0.8419], ["B", 0.2596, 0.3672, 0.1271], ["Al", 0.1291, 0.1969, 0.2442], ["Al", 0.49, 0.07, 0.413], ["B", 0.6611, 0.9361, 0.5608], ["O", 0.0263, 0.6834, 0.6395], ["O", 0.3767, 0.4292, 0.3348], ["O", 0.7542, 0.0966, 0.7246], ["O", 0.7776, 0.9134, 0.5673], ["O", 0.1415, 0.094, 0.1263], ["O", 0.1326, 0.8206, 0.2275], ["Al", 0.7449, 0.9499, 0.7457], ["O", 0.937, 0.7491, 0.0915], ["O", 0.8078, 0.6436, 0.6956], ["Al", 0.1146, 0.4689, 0.5174], ["Al", 0.5071, 0.9614, 0.7783], ["O", 0.5267, 0.5779, 0.2581], ["O", 0.1564, 0.1311, 0.3716], ["O", 0.7263, 0.5663, 0.2329], ["O", 0.0123, 0.7988, 0.4341], ["Al", 0.0192, 0.1887, 0.8337], ["Al", 0.9892, 0.102, 0.0822], ["O", 0.3547, 0.6717, 0.1092], ["Al", 0.0542, 0.7022, 0.1719], ["Al", 0.941, 0.7317, 0.756], ["O", 0.0246, 0.4419, 0.9125], ["O", 0.9159, 0.9997, 0.1811], ["O", 0.8406, 0.7007, 0.4945], ["O", 0.9588, 0.9938, 0.3842], ["B", 0.3743, 0.7982, 0.8943], ["O", 0.2814, 0.7242, 0.8926], ["B", 0.8665, 0.0201, 0.2972], ["O", 0.7972, 0.304, 0.1003], ["Al", 0.5322, 0.2298, 0.8205], ["Al", 0.87, 0.8621, 0.4525], ["O", 0.4867, 0.457, 0.7087], ["B", 0.7932, 0.6237, 0.577], ["B", 0.1354, 0.6877, 0.594], ["O", 0.1289, 0.6253, 0.0534], ["O", 0.3396, 0.0851, 0.1491], ["Al", 0.6835, 0.359, 0.013], ["O", 0.536, 0.0109, 0.2759], ["Al", 0.986, 0.646, 0.4419], ["Al", 0.2747, 0.2282, 0.907], ["O", 0.6595, 0.6304, 0.8947], ["Al", 0.8805, 0.8871, 0.0767], ["O", 0.8526, 0.3885, 0.3183], ["Al", 0.3707, 0.5654, 0.24], ["O", 0.3966, 0.8558, 0.1753], ["O", 0.4757, 0.1023, 0.7727], ["O", 0.6111, 0.9772, 0.4635], ["O", 0.6094, 0.4727, 0.0885], ["Al", 0.0829, 0.9056, 0.353], ["O", 0.6044, 0.9163, 0.6624], ["O", 0.5546, 0.0008, 0.0352], ["Al", 0.6405, 0.9114, 0.3223], ["O", 0.2618, 0.0858, 0.9563], ["O", 0.4492, 0.8077, 0.9793], ["O", 0.5559, 0.3899, 0.5265], ["O", 0.2979, 0.4774, 0.125], ["B", 0.131, 0.1238, 0.4872], ["O", 0.9695, 0.9763, 0.9849], ["O", 0.0856, 0.4126, 0.6566], ["O", 0.6378, 0.933, 0.8646], ["Al", 0.3988, 0.4556, 0.8292], ["O", 0.6243, 0.3022, 0.704], ["O", 0.3834, 0.0003, 0.4909], ["Al", 0.2214, 0.8009, 0.7711], ["O", 0.1827, 0.0281, 0.5398], ["O", 0.3045, 0.6672, 0.325], ["O", 0.1439, 0.6164, 0.4965], ["O", 0.0418, 0.0591, 0.7719], ["Al", 0.1281, 0.4148, 0.807], ["O", 0.7888, 0.4272, 0.9115], ["B", 0.6447, 0.9456, 0.9862], ["Al", 0.46, 0.9985, 0.1473], ["O", 0.3951, 0.3032, 0.8515], ["O", 0.2397, 0.3, 0.0383], ["O", 0.4342, 0.5508, 0.9421], ["O", 0.804, 0.1243, 0.305]]}, "structure_after_r2scan": {"lattice_angstrom": [[11.266, 0.462, 0.328], [0.462, 11.32, 0.072], [0.328, 0.072, 11.656]], "sites_fractional": [["Al", 0.9991, 0.6014, 0.0022], ["O", 0.626, 0.2547, 0.9295], ["O", 0.981, 0.6248, 0.2952], ["O", 0.6299, 0.3708, 0.2664], ["Al", 0.8678, 0.5392, 0.2378], ["Al", 0.9936, 0.2985, 0.625], ["O", 0.9259, 0.2542, 0.7551], ["B", 0.5608, 0.4011, 0.6155], ["Al", 0.5221, 0.3444, 0.3798], ["Al", 0.8272, 0.4376, 0.4792], ["B", 0.2467, 0.0787, 0.0675], ["O", 0.7413, 0.5457, 0.5585], ["O", 0.9281, 0.5011, 0.1013], ["O", 0.9721, 0.2314, 0.2084], ["O", 0.0783, 0.8063, 0.821], ["Al", 0.9988, 0.9437, 0.8471], ["Al", 0.5499, 0.5946, 0.9962], ["O", 0.2528, 0.8753, 0.3952], ["Al", 0.8121, 0.2791, 0.2479], ["Al", 0.2896, 0.5769, 0.98], ["O", 0.8744, 0.8905, 0.7791], ["B", 0.6173, 0.4808, 0.2075], ["O", 0.7775, 0.9174, 0.3336], ["O", 0.1773, 0.2578, 0.8201], ["O", 0.2377, 0.7363, 0.6376], ["O", 0.5733, 0.7129, 0.1133], ["O", 0.9778, 0.2232, 0.976], ["B", 0.6029, 0.667, 0.2298], ["O", 0.2494, 0.5059, 0.8343], ["O", 0.6037, 0.7508, 0.3127], ["B", 0.2716, 0.3641, 0.3271], ["O", 0.9121, 0.6542, 0.8866], ["O", 0.1968, 0.3702, 0.418], ["Al", 0.2703, 0.7982, 0.2671], ["O", 0.0745, 0.2039, 0.5344], ["O", 0.9714, 0.4984, 0.4889], ["O", 0.2322, 0.3088, 0.2253], ["O", 0.3707, 0.8694, 0.8013], ["O", 0.4681, 0.2111, 0.412], ["Al", 0.7764, 0.2529, 0.6977], ["B", 0.2571, 0.9579, 0.4796], ["O", 0.7516, 0.8867, 0.041], ["O", 0.8478, 0.3135, 0.5702], ["B", 0.4502, 0.7556, 0.0941], ["Al", 0.9187, 0.3769, 0.0023], ["Al", 0.7828, 0.5846, 0.8494], ["B", 0.2801, 0.3456, 0.1084], ["Al", 0.1197, 0.1965, 0.2373], ["Al", 0.4684, 0.0641, 0.4265], ["B", 0.6443, 0.9413, 0.5757], ["O", 0.0309, 0.6893, 0.6386], ["O", 0.3778, 0.4159, 0.3162], ["O", 0.7157, 0.1218, 0.7407], ["O", 0.7662, 0.9371, 0.5793], ["O", 0.1309, 0.0984, 0.1181], ["O", 0.1227, 0.8457, 0.2312], ["Al", 0.7376, 0.9664, 0.7492], ["O", 0.9588, 0.7435, 0.0999], ["O", 0.8118, 0.6604, 0.7059], ["Al", 0.1232, 0.4651, 0.5174], ["Al", 0.4976, 0.9578, 0.8107], ["O", 0.5183, 0.567, 0.2564], ["O", 0.1406, 0.1047, 0.3567], ["O", 0.7097, 0.5747, 0.2195], ["O", 0.0127, 0.8093, 0.4387], ["Al", 0.0438, 0.185, 0.84], ["Al", 0.9759, 0.1122, 0.0876], ["O", 0.3911, 0.6472, 0.0862], ["Al", 0.0839, 0.6968, 0.1881], ["Al", 0.9434, 0.7403, 0.7612], ["O", 0.0329, 0.4521, 0.9179], ["O", 0.8993, 0.0103, 0.186], ["O", 0.8355, 0.7182, 0.5049], ["O", 0.9365, 0.0097, 0.3904], ["B", 0.372, 0.7989, 0.9009], ["O", 0.2854, 0.7229, 0.8998], ["B", 0.8458, 0.0356, 0.3027], ["O", 0.7973, 0.3145, 0.0986], ["Al", 0.5559, 0.2239, 0.8091], ["Al", 0.8637, 0.8791, 0.4587], ["O", 0.4698, 0.4743, 0.6597], ["B", 0.7911, 0.6423, 0.5911], ["B", 0.1464, 0.6843, 0.5954], ["O", 0.1435, 0.6181, 0.054], ["O", 0.3263, 0.0746, 0.1517], ["Al", 0.6885, 0.3573, 0.0016], ["O", 0.512, 0.9947, 0.2935], ["Al", 0.9893, 0.6559, 0.4504], ["Al", 0.3172, 0.1987, 0.8842], ["O", 0.6467, 0.6414, 0.8923], ["Al", 0.8916, 0.888, 0.0878], ["O", 0.8434, 0.4117, 0.3292], ["Al", 0.3677, 0.5486, 0.2153], ["O", 0.3932, 0.8379, 0.178], ["O", 0.4557, 0.1057, 0.8177], ["O", 0.5852, 0.9558, 0.4787], ["O", 0.5995, 0.4684, 0.083], ["Al", 0.0813, 0.9273, 0.3668], ["O", 0.5902, 0.933, 0.6817], ["O", 0.5614, 0.9928, 0.0575], ["Al", 0.6281, 0.8929, 0.3363], ["O", 0.2687, 0.0644, 0.9539], ["O", 0.451, 0.813, 0.9785], ["O", 0.5894, 0.3879, 0.5017], ["O", 0.3134, 0.4579, 0.1045], ["B", 0.1139, 0.1112, 0.4745], ["O", 0.9685, 0.9825, 0.99], ["O", 0.0956, 0.4076, 0.6585], ["O", 0.6402, 0.935, 0.8763], ["Al", 0.403, 0.4597, 0.7959], ["O", 0.6269, 0.3254, 0.6958], ["O", 0.349, 0.0132, 0.5077], ["Al", 0.2269, 0.7932, 0.7736], ["O", 0.1384, 0.9954, 0.5197], ["O", 0.2446, 0.6487, 0.2627], ["O", 0.1595, 0.6125, 0.4972], ["O", 0.0702, 0.0504, 0.7791], ["Al", 0.1391, 0.4124, 0.8088], ["O", 0.7952, 0.4353, 0.9096], ["B", 0.6537, 0.9371, 0.9967], ["Al", 0.4524, 0.9847, 0.161], ["O", 0.4119, 0.3091, 0.8218], ["O", 0.2785, 0.2742, 0.0229], ["O", 0.4425, 0.5359, 0.913], ["O", 0.7763, 0.1437, 0.3109]]}, "run_times": ["r²SCAN and HSE06 on the channel's crystal in our DFT code (8 atoms): 8 s on 16 vCPUs (Intel Xeon).", "melt, quench and vibrations of the glass with PET-MAD, 6 runs (125 atoms): 1,975 to 2,068 s each on 4 vCPUs (AMD EPYC).", "r²SCAN relaxation of the glass in our DFT code, 6 runs (125 atoms): 173 to 475 s each on 16 vCPUs (AMD EPYC, Intel Xeon).", "levels of the glass in our DFT code, once with HSE06 and twice with dielectric-dependent PBE0, 6 runs (125 atoms): 209 to 806 s each on 16 vCPUs (AMD EPYC).", "melt and quench of the insulator on the channel with PET-MAD, 10 runs (295 atoms): 1,276 to 2,030 s each on 16 vCPUs (AMD EPYC).", "r²SCAN relaxation of the stack in our DFT code, 10 runs (391 atoms): 127 to 866 s each on 16 vCPUs (AMD EPYC, Intel Xeon)."]}